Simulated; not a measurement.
{"formula": "Be2GeSiAs4", "space_group": "I-4", "property": "point defect", "of": {"defect": "Si on Be's site", "site": ["Be", "2a", 0, 0, 0]}, "method": {"name": "r²SCAN supercell at one k-point, searched from several starting structures in PBEsol, corrected for its size, and set against HSE06's band edges", "program": "VASP 6.6.1, with our DFT code for the band edges and the permittivity, and pydefect 0.10.1 for the correction", "known_error": "This sort of defect wasn't checked systematically, but donors' levels deeper than 0.1 eV were 0.4 eV from measured ones on average, and anion vacancies' 0.6 eV; formation energies were 0.5 eV off for Schottky and Frenkel pairs, nearly all in halides, and a like calculation of neutral oxygen vacancies was 0.8 eV off."}, "notes": ["Charges from +2 to 0 were calculated, in a supercell of 48 atoms whose images lie 10.0 Å apart. There, at one mean-value k-point, away from Γ, VASP relaxed nine defect structures with PBEsol, and then, with r²SCAN, the best at each charge that the defect held. A relaxation stops, often at its first step in the second functional, once it is predicted to gain under 4 meV more in the first or 8 meV in the second, and that gain is counted. One that runs out of steps may have up to 50 meV left. The size correction (after Kumagai and Oba) uses a static permittivity of 11.3 to 11.6 by axis. Of two sites it is on the one that is lowest at a charge of +2, by 0.02 eV in PBEsol. Its other charges were started only there, and on another site its levels may differ.", "Only the nearest neighbours are listed, so longer bonds may be left out."], "caution": "Some of these results are doubtful; see the notes after them.", "structure": {"cell": {"a": 5.367, "c": 10.745}, "sites": [["Be", "2a", 0, 0, 0], ["Be", "2c", 0, 0.5, 0.25], ["Ge", "2b", 0, 0, 0.5], ["Si", "2d", 0, 0.5, 0.75], ["As", "8g", 0.2274, 0.2441, 0.1273]], "relaxed_in": "r²SCAN", "starting_structure": "a calculated one from the Open Quantum Materials Database"}, "values": {"host_band_gap_eV": 1.26, "stable_charges": [2, 1, 0], "further_charges_may_be_stable": true, "transition_levels": [{"charges": "+2/+1", "above_valence_band_eV": 1.13, "below_conduction_band_eV": 0.13, "kind": "shallow donor"}, {"charges": "+1/0", "above_valence_band_eV": 1.22, "below_conduction_band_eV": 0.03, "kind": "shallow donor"}], "formation_energy_with_fermi_level_at_valence_band_top_eV": {"+2": -0.04, "+1": 1.09, "0": 2.31}, "formation_energy_with_fermi_level_in_mid_gap_eV": 1.22, "growth_for_these_energies": {"favours_the_defect": "most", "chemical_potentials_from_elements_at_0_K_eV": {"Si": -0.21, "Be": -0.73}, "in_equilibrium_with": ["solid BeGeAs₂ from the Materials Project", "solid BeSiAs₂ from the Materials Project", "solid GeAs from the Materials Project"]}, "opposite_growth": {"chemical_potentials_from_elements_at_0_K_eV": {"Si": -0.47, "Be": -0.1}, "in_equilibrium_with": ["solid BeSiAs₂ from the Materials Project", "solid Be₃As₂ from our own calculations", "solid BeAs₂ (structure by analogy)"], "adds_to_formation_energy_eV": 0.9}}, "ground_state": {"method": "r²SCAN", "program": "our DFT code", "energy_above_hull_meV_per_atom": 0, "magnetic_order": "none"}, "notes_on_the_results": {"notes": ["Aligned by the mean electrostatic potential, HSE06's valence-band top lies 0.21 eV below r²SCAN's, and its conduction-band bottom 0.17 eV above r²SCAN's, whose gap is 0.87 eV with the supercell's settings. Unless it is said below, a deep level stays put while those edges move, so its depth changes by that edge's shift.", "The level (+2/+1) is shallow: no deeper state of its electron was found by a search that began in PBEsol, and a hydrogen-like model with a calculated band mass of 0.32 free-electron masses binds it by roughly 0.13 eV. The level (+1/0) is shallow: no deeper state of its electron was found by a search that began in PBEsol, and a hydrogen-like model with a calculated band mass of 0.32 free-electron masses binds it by roughly 0.034 eV.", "At a charge of +2, it has 4 As at 2.36 Å, where Be had 4 As at 2.25 Å.", "No run was made at a negative charge, since the search stops where PBEsol shows no level of the defect's own for more electrons, so such a state isn't ruled out.", "With the Fermi level less than 0.02 eV above the valence-band top its energy is below zero, so it would form until it had pushed the Fermi level back.", "The remaining notes are on the crystal's structure and ground state.", "At its size, the gap in r²SCAN is typically 20 to 40% too narrow, by our tests, and can be under half the real one."]}, "run_times": {"this_property": ["Our DFT code, r²SCAN single point (8 atoms, 75 k-points): 5 s on 4 vCPUs (AMD EPYC).", "Our DFT code, HSE06 single point with band energies (8 atoms, 5×5×5 k-mesh, bands at 2 k-points): 59 s on 16 vCPUs (AMD EPYC).", "Our DFT code, r²SCAN single point with band energies (8 atoms, 128 k-points, bands at 4 k-points): 10 s on 4 vCPUs (AMD EPYC).", "Our DFT code, r²SCAN DFPT Γ-point phonons, permittivity and Born charges with their ground state (8 atoms, 128 k-points, 432-point k-mesh for the density and further k-points of its own for the field's response): 75 s on 16 vCPUs (AMD EPYC).", "pydefect, finite-size charge corrections, 6 runs: 2 s each on 4 vCPUs (AMD EPYC), summing to 12 s.", "Its runs, timed or not, include those on the perfect crystal, and any on an element, but not those behind its hull of competing phases."]}}